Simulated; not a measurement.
{"formula": "SiAsS3", "space_group": "C2/m", "property": "infrared spectrum", "method": {"name": "r²SCAN+rVV10, from the harmonic vibrations at Γ and the Born charges, with the response to a field in r²SCAN", "program": "dft", "known_error": "In our tests of r²SCAN on 200 measured infrared and Raman lines of 41 crystals, half of the frequencies were within 1.6% and nine in ten within 7%, soft ones worst, but no intensity was compared with a measurement."}, "notes": ["By symmetry, the optical modes are 10Ag + 5Bg, seen in Raman spectra alone; and 4Au + 8Bu, seen in infrared spectra alone.", "Only a few kinds of bond are examined in naming a mode's motion, so it may also stretch others.", "The lines are at their harmonic, transverse frequencies, and a negative one is imaginary. Stability away from Γ wasn't calculated. Intensities are areas, averaged over directions and for a mole of the formula as it's written. A relative one has the largest as 100, and is null where symmetry forbids the line. Brackets give the direction of the field that is absorbed. Only the main shares of the kinetic energy are given.", "The remaining notes are on the crystal's structure and ground state.", "The gap in r²SCAN+rVV10 is typically 20 to 30% too narrow, by our tests."], "caution": "Some of these results are doubtful; see the notes after them.", "structure": {"cell": {"a": 13.518, "b": 3.459, "c": 9.608, "beta": 96.92}, "sites": [["Si", "4i", 0.0934, 0, 0.3086], ["As", "4i", 0.4088, 0, 0.0438], ["S", "4i", 0.0616, 0, 0.7626], ["S", "4i", 0.1726, 0, 0.1316], ["S", "4i", 0.3669, 0, 0.5594]], "relaxed_in": "r²SCAN+rVV10", "starting_structure": "a calculated one from the Alexandria database"}, "values": {"infrared_active_lines": 12, "strongest_line_cm-1": null, "as_calculated_for_the_unstable_structure": {"strongest_line_cm-1": 418, "its_intensity_km_per_mol": 671, "total_intensity_km_per_mol": 2534, "highest_polar_longitudinal_frequency_cm-1": 583, "lines": [{"frequency_cm-1": -42, "symmetry": "Au (∥ b)", "relative_intensity": 85, "raman_active": false, "kinetic_energy": "As 60%, S 26%"}, {"frequency_cm-1": 63, "symmetry": "Ag", "relative_intensity": null, "raman_active": true, "kinetic_energy": "S 61%, Si 21%, As 17%"}, {"frequency_cm-1": 80, "symmetry": "Bg", "relative_intensity": null, "raman_active": true, "kinetic_energy": "As 71%, S 29%"}, {"frequency_cm-1": 98, "symmetry": "Ag", "relative_intensity": null, "raman_active": true, "kinetic_energy": "S 78%"}, {"frequency_cm-1": 105, "symmetry": "Bu (⊥ b)", "relative_intensity": 0, "raman_active": false, "kinetic_energy": "S 57%, As 38%"}, {"frequency_cm-1": 117, "symmetry": "Bg", "relative_intensity": null, "raman_active": true, "kinetic_energy": "S 55%, Si 44%"}, {"frequency_cm-1": 144, "symmetry": "Ag", "relative_intensity": null, "raman_active": true, "kinetic_energy": "S 54%, As 33%"}, {"frequency_cm-1": 147, "symmetry": "Bg", "relative_intensity": null, "raman_active": true, "kinetic_energy": "S 70%, As 28%"}, {"frequency_cm-1": 154, "symmetry": "Ag", "relative_intensity": null, "raman_active": true, "kinetic_energy": "S 62%, As 19%, Si 19%"}, {"frequency_cm-1": 174, "symmetry": "Bu (⊥ b)", "relative_intensity": 1, "raman_active": false, "kinetic_energy": "S 66%, As 21%"}, {"frequency_cm-1": 181, "symmetry": "Au (∥ b)", "relative_intensity": 55, "raman_active": false, "kinetic_energy": "S 80%, Si 17%"}, {"frequency_cm-1": 181, "symmetry": "Bu (⊥ b)", "relative_intensity": 0, "raman_active": false, "kinetic_energy": "S 60%, As 23%, Si 17%"}, {"frequency_cm-1": 201, "symmetry": "Ag", "relative_intensity": null, "raman_active": true, "kinetic_energy": "As 70%, S 28%"}, {"frequency_cm-1": 219, "symmetry": "Au (∥ b)", "relative_intensity": 2, "raman_active": false, "kinetic_energy": "S 100%"}, {"frequency_cm-1": 225, "symmetry": "Bg", "relative_intensity": null, "raman_active": true, "kinetic_energy": "S 98%"}, {"frequency_cm-1": 251, "symmetry": "Bu (⊥ b)", "relative_intensity": 36, "raman_active": false, "kinetic_energy": "S 64%, As 35%"}, {"frequency_cm-1": 261, "symmetry": "Ag", "relative_intensity": null, "raman_active": true, "kinetic_energy": "S 76%, As 23%"}, {"frequency_cm-1": 275, "symmetry": "Bu (⊥ b)", "relative_intensity": 3, "raman_active": false, "kinetic_energy": "S 88%"}, {"frequency_cm-1": 284, "symmetry": "Ag", "relative_intensity": null, "raman_active": true, "kinetic_energy": "S 74%, As 24%"}, {"frequency_cm-1": 381, "symmetry": "Bu (⊥ b)", "relative_intensity": 7, "raman_active": false, "kinetic_energy": "S 98%"}, {"frequency_cm-1": 387, "symmetry": "Ag", "relative_intensity": null, "raman_active": true, "kinetic_energy": "S 98%"}, {"frequency_cm-1": 418, "symmetry": "Au (∥ b)", "relative_intensity": 100, "raman_active": false, "kinetic_energy": "Si 54%, S 46%", "motion": "stretches Si–S"}, {"frequency_cm-1": 421, "symmetry": "Bg", "relative_intensity": null, "raman_active": true, "kinetic_energy": "Si 53%, S 47%", "motion": "stretches Si–S"}, {"frequency_cm-1": 486, "symmetry": "Ag", "relative_intensity": null, "raman_active": true, "kinetic_energy": "Si 62%, S 36%", "motion": "stretches Si–S"}, {"frequency_cm-1": 549, "symmetry": "Bu (⊥ b)", "relative_intensity": 54, "raman_active": false, "kinetic_energy": "Si 64%, S 35%", "motion": "stretches Si–S"}, {"frequency_cm-1": 551, "symmetry": "Bu (⊥ b)", "relative_intensity": 37, "raman_active": false, "kinetic_energy": "Si 64%, S 35%", "motion": "stretches Si–S"}, {"frequency_cm-1": 582, "symmetry": "Ag", "relative_intensity": null, "raman_active": true, "kinetic_energy": "Si 67%, S 33%", "motion": "stretches Si–S"}]}}, "ground_state": {"method": "r²SCAN+rVV10", "program": "dft", "energy_above_hull_meV_per_atom": 97, "magnetic_order": "none"}, "notes_on_the_results": {"notes": ["The second strongest line, at 42i cm⁻¹, is 85% as strong as the strongest, so a small error could make them change places. No line or strength counts as a value, since the structure is unstable.", "The Born charges, as means over directions and each element's atoms, are 2.50 for Si, 3.05 for As and −1.85 for S. A line's dipole needn't follow from the mean Born charges, since their principal values run from 1.36 to 3.10 for Si, from 0.38 to 5.97 for As and from −3.43 to −0.31 for S.", "An imaginary frequency means that in r²SCAN+rVV10 the crystal would distort along that vibration. Moving the atoms along the vibration at 42i cm⁻¹ would lower the space group to C2."]}, "run_times": {"this_property": ["r²SCAN+rVV10 finite-difference Γ-point phonons with their ground state (10 atoms, 80 k-points): 84 s on 16 vCPUs (AMD EPYC).", "r²SCAN DFPT permittivity and Born charges with their ground state (10 atoms, 80 k-points, further k-points of its own for the field's response): 25 s on 16 vCPUs (AMD EPYC).", "Together these used 29 vCPU-minutes."]}}